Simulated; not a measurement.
{"formula": "Na2MnSi2O6", "space_group": "Pnnm", "property": "altermagnetism and spin splitting", "method": {"name": "r²SCAN+U (U = 1.7 eV on Mn)", "program": "dft", "known_error": "Its classing of a given order agreed with a second analysis for all 137 antiferromagnets in our tests, and r²SCAN overstated the largest splitting by 40% in the one metal that we set against photoemission (Yang et al., arXiv:2405.12575)."}, "notes": ["These values belong to the calculated collinear order, which may well not be the real one, and another order would have others.", "In the calculated order, spins are opposed in all of the Mn1–Mn2 pairs at 3.12 Å. An element's sites are numbered as they come in the structure. The real crystal's pattern can be another.", "The splittings leave out spin–orbit coupling, and are between each band and the same band of the other spin at its k-point. A mean splitting is over a mesh of 251 k-points that is skewed to keep off the planes where symmetry allows no splitting. Bands are paired in order of energy, which understates a splitting where they cross.", "The remaining notes are on the crystal's structure and ground state.", "In our tests on oxides of divalent Mn or Ni, the gap in r²SCAN with a U was mostly too narrow, by up to 1.8 eV.", "r²SCAN+U can choose the wrong magnetic order, or give one to a crystal that really has none."], "caution": "Some of these results are doubtful; see the notes after them.", "structure": {"cell": {"a": 7.364, "b": 10.315, "c": 10.298}, "sites": [["Na", "2a", 0, 0, 0], ["Na", "2c", 0, 0.5, 0], ["Na", "8h", 0.0217, 0.2376, 0.2647], ["Mn", "2b", 0, 0, 0.5], ["Mn", "4g", 0.2336, 0.7356, 0], ["Si", "4g", 0.2471, 0.218, 0], ["Si", "8h", 0.2197, 0.5044, 0.2722], ["O", "4f", 0, 0.5, 0.2562], ["O", "4g", 0.0577, 0.2949, 0], ["O", "4g", 0.4423, 0.2872, 0], ["O", "8h", 0.2047, 0.0578, 0.3641], ["O", "8h", 0.2131, 0.8692, 0.1663], ["O", "8h", 0.232, 0.1214, 0.126]], "relaxed_in": "r²SCAN+U (U = 1.7 eV on Mn)", "starting_structure": "a calculated one from the Materials Project"}, "values": {"is_altermagnet": true, "largest_spin_moment_within_a_sphere_μB": 4.28, "wave_type": "d", "mean_splitting_in_the_top_1_eV_of_filled_states_eV": 0.0, "mean_splitting_in_the_bottom_1_eV_of_empty_states_eV": 0.005, "largest_splitting_in_those_filled_states_eV": 0.001, "is_clearly_below_other_sorts_of_order": false, "best_other_order_less_best_altermagnet_meV_per_magnetic_atom": -0.1}, "ground_state": {"method": "r²SCAN+U", "program": "dft", "energy_above_hull_meV_per_atom": 14, "magnetic_order": "antiferromagnetic"}, "notes_on_the_results": {"notes": ["It is an altermagnet, of d-wave type. No translation or inversion takes one spin's atoms to the other's, but a twofold screw rotation does. So the two spins' bands are split, with a sign that changes across two surfaces through Γ. Of the orders that were searched, the best that isn't an altermagnet lies within 0.5 meV per Mn of it, which is too close to rank. That compares the best order of each sort on the structure and k-points of the search's rougher runs, and so leaves out what each gains by relaxing. The two oppose about the same shares of the near pairs of spins, so a list of orders by those shares may show them as one. An order that alternates from cell to cell is no altermagnet. For each of the 7 distinct ways to double the cell, the one that is most like this order was also run, with no atom moved from this order's own relaxed structure. The lowest of those, which alternates across the (100) planes, lies within 0.5 meV per Mn of it, which is too close to rank. The energy that is given for the best other order counts the lowest of the doubled cells too."]}, "run_times": {"this_property": ["r²SCAN+U single point with band energies (66 atoms, 54 k-points, bands at 125 k-points, spin-polarised): 3.8 min on 16 vCPUs (Intel Xeon).", "r²SCAN+U single point, 8 runs (spin-polarised): from 90 s (66 atoms, 32 k-points) to 3.8 min (132 atoms, 16 k-points) on 16 vCPUs, summing to 20 min.", "Together these used 6.2 vCPU-hours."]}}